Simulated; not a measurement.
{"fragment": "cyclo[CH2CH2CH2CHCHCH]", "formula": "C6H9", "face": "TiSi(210)", "about": "Part of a network of reactions for the thermal atomic layer deposition of TiSi on itself. The slab was cut from the crystal at rev-vdW-DF2's lattice (a = 6.520, b = 3.632, c = 4.994 Å), and is 8.2 Å thick, with its lowest 56% of atoms held and Si outermost. In rev-vdW-DF2 it had the lowest surface energy of 38 endings of 9 low-index faces that aren't polar, each in its smallest cell, at chemical potentials midway between those of the film's equilibria with its two neighbouring solids. In rev-vdW-DF2's tests of this slab with Cl, CO and an adatom, a finer k-mesh than the energies' moved an energy of adsorption by up to 0.005 eV (0.3%), a wider cell (where the site was the same) by 0.006 eV (0.4%), and more held layers by 0.03 eV (1.6%), where the percentages are of those energies' mean size.", "method": "Plane-wave PAW DFT. rev-vdW-DF2 made the structures and vibrations, from starts that learned potentials proposed, and r²SCAN+rVV10, optB88-vdW and RPBE are single points on those structures. optB88-vdW is close kin to rev-vdW-DF2, so their agreement shows little, and RPBE has no dispersion, so it binds large fragments too weakly. A star marks what is adsorbed. Each fragment is alone in its cell on a clean face, where a film that grows is crowded and rough. Energies are electronic, with no zero-point energy unless they say so. The slab is Ti32Si32, with its lowest 36 atoms held, in a cell of 0.97 nm² by 25 Å, with a dipole correction. Its k-mesh is 2×2 shifted for structures and 3×3 shifted for energies, which are extrapolated from a Gaussian smearing of 0.2 eV. Each energy had a search for lower electronic states. rev-vdW-DF2's also tested for a magnet, and the other methods have spin only where it found one. Free molecules and solids were relaxed in rev-vdW-DF2 too, in cells and meshes of their own, and each method has one cutoff for them and the slab. Atoms count as bonded within 1.22 times the sum of their covalent radii plus 0.1 Å, and hollows of different stacking aren't told apart. Wavenumbers are with the slab held still, so by the reduced mass the stretch of a bond to one of its atoms is too low, by up to about half where that atom is much the lighter.", "search": "The learned potential PET-MAD relaxed 112 starts, which were made by docking it at random sites. It then tried 96 changes to the lowest. Another learned potential relaxed 144 more starts. DFT relaxed 5 of the proposed structures.", "known_errors": ["Against 9 binding energies of H, O and small molecules on Ru, Rh and Ir, derived from measurements, the mean absolute error was 0.33 eV (29% of the mean size) in rev-vdW-DF2, 0.49 (43%) in r²SCAN+rVV10, 0.33 (29%) in optB88-vdW and 0.29 (25%) in RPBE. In rev-vdW-DF2, all of them were too strong. RPBE's error is mostly that of NH₃ and two alkanes, which it binds too weakly or not at all. In rev-vdW-DF2, 7 differences between them of over 0.2 eV (0.61 on average) were 25% off, and 100% had the right sign. So rev-vdW-DF2 missed our pass mark (0.2 eV and 25%, with differences under 50% off and 85% right in sign). Trends between faces are barely tested. No measured case had a halogen, a precursor or a large ligand, or was on Mo or a compound.", "A random 75 early fragments were searched again, about three times as hard and from another seed. In rev-vdW-DF2 that found a state over 0.1 eV lower (3% of a mean formation energy) in 6 of them, by at most 0.8 eV. The larger ones among them had had about 50 to 65 starts on PET-MAD, where later ones have 112."], "first_starts_that_became_something_else_on_PET-MAD": {"[CH]1[CH]2[CH2][CH2][CH2][CH]12*": 6}, "formation_energy_eV": {"reaction": "6 CH4(g) → cyclo[CH2CH2CH2CHCHCH]* + 7.5 H2(g)", "rev-vdW-DF2": 4.85, "r²SCAN+rVV10": 5.57, "optB88-vdW": 4.81, "RPBE": 6.85, "range": "2.04 eV, 37% of their mean size (0.76 eV without RPBE)", "signs": "agree"}, "in_rev-vdW-DF2": {"bonded": "C to 1 Ti; C to 1 Si", "bonds_to_the_slab_Å": {"C1–Ti(s)": [2.45], "C3–Si(s)": [2.03]}, "own_bonds_Å": {"C1–C3": 1.48, "C3–C5": 1.53, "C5–C8": 1.53, "C8–C11": 1.53, "C1–C14": 1.37, "C11–C14": 1.5}, "bader_charge_e": -0.61, "bader_charges_e": {"C1": -0.18, "C3": -0.47, "C5": 0.05, "C8": 0.05, "C11": 0.04, "C14": -0.11}, "work_function_eV": {"clean": 4.59, "with_it": 3.83}, "d_band_centre_of_the_bonded_atoms_when_clean_eV": 0.99, "largest_move_of_a_slab_atom_Å": 0.14, "wavenumbers_cm-1": "70 80 97 137 183 244 306 350 440 510 531 671 709 812 823 849 888 908 931 996 1031 1047 1062 1099 1117 1189 1221 1254 1296 1304 1327 1365 1392 1407 1423 1548 2776 2886 2894 2927 2938 2961 2965 3013 3058", "poses_and_their_eV_above_it_on_the_structures_mesh": [["C to 1 Ti; C to 1 Si", 0.0], ["C to 1 Ti; C to 1 Si", 0.08], ["C to 1 Ti (×2); C to 1 Si", 0.22]], "structure_Å": "C1 0.00 0.00 2.07; H2 0.47 0.98 1.94; C3 -1.48 -0.08 2.02; H4 -1.93 0.89 2.29; C5 -2.02 -1.22 2.87; H6 -3.11 -1.36 2.70; H7 -1.90 -0.96 3.94; C8 -1.27 -2.52 2.60; H9 -1.68 -3.35 3.20; H10 -1.47 -2.83 1.54; C11 0.23 -2.39 2.80; H12 0.76 -3.25 2.35; H13 0.46 -2.45 3.89; C14 0.79 -1.09 2.32; H15 1.88 -0.95 2.38; Ti(s) 0.60 -0.28 -0.29; Si(s) -2.11 -0.32 0.10"}, "run_times": ["a search for a fragment's poses with the learned potential PET-MAD (79 atoms): 641 s on 16 vCPUs (Intel Xeon).", "relaxations with a learned potential, and not DFT (79 atoms): 26 s on one shared H100.", "rev-vdW-DF2 relaxation of a slab, 6 runs (64 to 79 atoms): 52 to 240 s each on 16 vCPUs (AMD EPYC, Intel Xeon).", "rev-vdW-DF2 single point on a slab, with a search for lower electronic states, 3 runs (64 to 79 atoms): 60 to 287 s each on 16 vCPUs (AMD EPYC, Intel Xeon).", "r²SCAN+rVV10 single point on a slab, with a search for lower electronic states, 2 runs (64 to 79 atoms): 203 to 346 s each on 16 vCPUs (Intel Xeon).", "optB88-vdW single point on a slab, with a search for lower electronic states, 2 runs (64 to 79 atoms): 45 to 72 s each on 16 vCPUs (Intel Xeon).", "RPBE single point on a slab, with a search for lower electronic states, 2 runs (64 to 79 atoms): 32 to 42 s each on 16 vCPUs (AMD EPYC, Intel Xeon).", "rev-vdW-DF2 force constants of an adsorbate by finite differences in the DFT code, 3 runs (79 atoms): 327 to 570 s each on 16 vCPUs (AMD EPYC, Intel Xeon)."]}